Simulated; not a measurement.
{"formula": "BaMnP2O7", "space_group": "P-1", "property": "refractive index and optical absorption", "method": {"name": "r²SCAN+U by independent particles, moved to HSE06's gap, without excitons, local fields, phonons or spin–orbit coupling", "program": "dft", "known_error": "We have no test on magnets, and in our tests on 54 other crystals with direct gaps over 1.2 eV, it missed the refractive index measured below the gap by 3% on average."}, "notes": ["In a magnet one shift for all transitions is crude, and those within an ion's own shell, which colour many such crystals, are missing.", "The onsets share the error of HSE06's gap. We have no test on such salts of divalent manganese, and in our tests on ten ionic halides without moments, to which it gave 4 to 6 eV, HSE06 was 1.1 to 2.6 eV narrower than the measured band gap.", "The remaining notes are on the crystal's structure and ground state.", "In our tests on oxides of divalent Mn or Ni, the gap in r²SCAN with a U was mostly too narrow, by up to 1.8 eV.", "r²SCAN+U can choose the wrong magnetic order, or give one to a crystal that really has none."], "values": {"refractive_index_at_long_wavelengths": 1.68, "electronic_permittivity": 2.82, "refractive_index_at_589_nm": 1.69, "refractive_index_at_589_nm_by_polarisation": {"at 28° from b": 1.69, "at 13° from c": 1.69, "at 35° from a": 1.7}, "birefringence_at_long_wavelengths": 0.017, "birefringence_at_589_nm": 0.018, "abbe_number": 69, "onset_of_direct_absorption_at_1_per_μm_eV": 6.24, "onset_above_band_gap_eV": 0.64, "onset_of_direct_absorption_at_10_per_μm_eV": 7.61, "direct_absorption_at_589_nm_per_μm": 0, "efficiency_of_an_ideal_solar_cell_0.5_μm_thick_by_direct_absorption_percent": 0.0}, "structure": {"cell": {"a": 5.475, "b": 7.21, "c": 7.609, "alpha": 102.42, "beta": 90.58, "gamma": 93.63}, "sites": [["Ba", "2i", 0.2224, 0.2712, 0.4342], ["Mn", "2i", 0.2057, 0.1224, 0.8971], ["P", "2i", 0.2856, 0.6766, 0.9025], ["P", "2i", 0.2871, 0.7681, 0.2929], ["O", "2i", 0.0656, 0.8899, 0.3059], ["O", "2i", 0.0944, 0.8268, 0.9013], ["O", "2i", 0.2274, 0.4945, 0.7692], ["O", "2i", 0.2667, 0.6245, 0.0988], ["O", "2i", 0.2797, 0.6483, 0.4333], ["O", "2i", 0.4577, 0.2304, 0.1074], ["O", "2i", 0.4742, 0.1089, 0.698]], "relaxed_in": "r²SCAN+U (U = 1.7 eV on Mn)", "starting_structure": "a calculated one from the Materials Project"}, "ground_state": {"method": "r²SCAN+U", "program": "dft", "energy_above_hull_meV_per_atom": 0, "magnetic_order": "antiferromagnetic"}, "notes_on_the_results": {"notes": ["Every transition is moved up by 1.04 eV, which makes the least direct gap 5.61 eV, as in HSE06. That is also its band gap, to within 0.02 eV.", "The transition across r²SCAN+U's least direct gap is weak: its Kane energy 2|p|²/m is 0.01 eV, as a mean over polarisations. That is summed over the 2 transitions within about 0.03 eV of the lowest. The first transition at that point whose mean Kane energy is 1 eV or more lies 2.56 eV higher.", "Direct absorption that is under 1 per μm, but can still matter in a thick piece, begins at the least direct gap of 5.61 eV.", "Some polarisation reaches 1 per μm at 6.09 eV, and each has done so by 6.86 eV. But they don't all reach it at once until 7.12 eV.", "Up to 13 eV, the mean ε₂, smoothed, has a peak of 3.5 at 11.9 eV."]}, "run_times": {"this_property": ["HSE06 single point with band energies (44 atoms, 8 k-points, bands at 1 k-point, spin-polarised): 60 s on 16 vCPUs (AMD EPYC).", "r²SCAN+U single point with independent-particle optics, 2 runs (44 atoms, 72 k-points, spin-polarised): 89 s (1 k-point for the optics, 121 empty bands) and 39 min (167 empty bands) on 16 vCPUs (AMD EPYC).", "Together these used 11 vCPU-hours."]}}